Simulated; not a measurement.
{"formula": "Sr6Y2Ga4O15", "space_group": "C2", "property": "point defect", "of": {"defect": "N on O's site", "site": ["O", "2a", 0, 0.5402, 0]}, "method": {"name": "r²SCAN supercell at one k-point, searched from several starting structures in PBEsol, corrected for its size, and set against HSE06's band edges", "program": "VASP 6.6.1, with our DFT code for the band edges and the permittivity, and pydefect 0.10.1 for the correction", "known_error": "Twenty-four acceptors' levels were 0.26 eV from measured ones on average, and mostly too deep; formation energies were 0.5 eV off for Schottky and Frenkel pairs, nearly all in halides, and a like calculation of neutral oxygen vacancies was 0.8 eV off."}, "notes": ["The remaining notes are on the crystal's structure and ground state.", "The gap in r²SCAN is typically 20 to 30% too narrow, by our tests."], "caution": "Some of these results are doubtful; see the notes after them.", "structure": {"cell": {"a": 17.705, "b": 5.808, "c": 7.825, "beta": 90.61}, "sites": [["Sr", "2a", 0, 0, 0], ["Sr", "2b", 0, 0.9406, 0.5], ["Sr", "4c", 0.1581, 0.5839, 0.97], ["Sr", "4c", 0.1764, 0.562, 0.503], ["Y", "4c", 0.1569, 0.0553, 0.2458], ["Ga", "4c", 0.0124, 0.51, 0.2348], ["Ga", "4c", 0.1898, 0.0695, 0.7585], ["O", "2a", 0, 0.5402, 0], ["O", "4c", 0.0404, 0.2116, 0.2696], ["O", "4c", 0.0738, 0.6372, 0.6862], ["O", "4c", 0.0919, 0.718, 0.2659], ["O", "4c", 0.1356, 0.0378, 0.9558], ["O", "4c", 0.1631, 0.0563, 0.5302], ["O", "4c", 0.2331, 0.3515, 0.2222], ["O", "4c", 0.2378, 0.3517, 0.7705]], "relaxed_in": "r²SCAN", "starting_structure": "a guess, made by putting other elements into another crystal's structure, and relaxing or resizing it with learned potentials"}, "values": {"stable_charges": null, "transition_levels": null, "formation_energy_with_fermi_level_at_valence_band_top_eV": null, "formation_energy_with_fermi_level_in_mid_gap_eV": null}, "ground_state": {"method": "r²SCAN", "program": "our DFT code", "energy_above_hull_meV_per_atom": 0, "magnetic_order": "none"}, "notes_on_the_results": {"notes": ["Charges from +3 to −1 were calculated, in a supercell of 81 atoms whose images lie 9.7 Å apart. There, at one mean-value k-point, away from Γ, VASP relaxed 20 defect structures with PBEsol, and then, with r²SCAN, the best at each charge that the defect held. A relaxation stops, often at its first step in the second functional, once it is predicted to gain under 4 meV more in the first or 8 meV in the second, and that gain is counted. One that runs out of steps may have up to 50 meV left. The size correction (after Kumagai and Oba) uses a static permittivity of 14 to 26 by axis. Of three sites it is on the one that is lowest at a charge of −1, by 0.07 and 0.34 eV in PBEsol. Its other charges were started only there, and on another site its levels may differ. Of the eight sites that O has, only three were calculated.", "The band edges are HSE06's, by our DFT code, 5.2 eV apart. Aligned by the mean electrostatic potential, HSE06's valence-band top lies 0.77 eV below r²SCAN's, and its conduction-band bottom 0.23 eV above r²SCAN's, whose gap is 4.23 eV with the supercell's settings. Unless it is said below, a deep level stays put while those edges move, so its depth changes by that edge's shift.", "The defect's levels aren't settled, since at a charge of 0 a run didn't finish or didn't settle, and at a charge of +2 the whole cell rearranged. Started from the same rearrangement, the perfect supercell gains nothing that matters in PBEsol, so the rearrangement is the defect's own, and reaches too far for this cell.", "The study goes on without counting those runs of the defect, so none of the numbers below is settled. That leaves no calculated state at a charge of +2, though one there may be stable. It may lie far lower, so any formation energy below may be far too high, and any charge beyond those that were calculated is a guess. As the Fermi level rises through the gap, the defect's charge goes from +3 to 0, then −1. (+3/0) isn't settled: at a charge of +2, a state that holds its electron may be missing. Whatever that state's energy, the charges +3 and +1 cross 2.40 eV above the valence-band top and 2.83 eV below the conduction-band bottom. The charge of 0 may not be stable at all, since the state at a charge of +2 may lie lower. (0/−1) lies 2.28 eV above the valence-band top and 2.95 eV below the conduction-band bottom. A missing state could only deepen the acceptor level.", "At a charge of −1, it has 2 Ga at 1.84 Å and 4 Sr at 2.69 to 2.81 Å, where O had 2 Ga at 1.86 Å and 3 Sr at 2.67 to 2.82 Å. At a charge of 0, with one unpaired electron and 73% of the atoms' spin on one N, it has 2 Ga at 1.88 Å and 1 Sr at 2.73 Å, where O had 2 Ga at 1.86 Å and 1 Sr at 2.67 Å. At a charge of +3, with two unpaired electrons and 68% of the atoms' spin on one N, it has 1 O at 1.31 Å, where O had 2 Ga at 1.86 Å and 1 Sr at 2.67 Å (of which 1 Sr is now 2.90 Å away and 2 Ga are now 2.43 to 2.77 Å away), and lies 1.2 Å off the site, and one O atom has moved 1.2 Å towards the defect's site.", "Formation energy, not settled: 2.13 eV with the Fermi level in mid-gap (−3.63 eV at the valence-band top and −0.48 eV at the conduction-band bottom), under the conditions of growth that favour the defect most, with chemical potentials, counted from the elements at 0 K, of −1.03 eV for N and −3.67 eV for O, in equilibrium with N₂ gas at 1000 K and 1 bar, solid SrY₂O₄ from the Materials Project, solid GaN from the Materials Project and solid SrO from the Materials Project. Where the energy is below zero, the defect would form until it had moved the Fermi level.", "At a charge of 0 the defect can capture an electron from the conduction-band bottom, which frees 2.95 eV. Its luminescence isn't settled, since its levels aren't, so these numbers are only for information. The atoms then move, by 4.8 amu^½ Å in mass-weighted distance, and give 1.25 eV to phonons, so the emission peaks at 1.70 eV. Of that relaxation, 0.45 eV is the correction for the cell's size, mostly for the ions' polarisation beyond it. The motion and its forces are only those within the cell. By the forces that set off that motion, the phonons' mean energy is 48 meV, and so the Huang–Rhys factor is 26. That makes the band 0.58 eV wide at half its height in the cold, and 0.68 eV at 300 K. The two states' parabolas cross 0.58 eV up, which is the classical barrier to capture without light. Any error in HSE06's gap passes into these energies.", "At a charge of +2 and 0 at least one starting structure didn't settle, or rearranged the whole cell, and is left out.", "These further numbers aren't settled. A state at a charge of +2 isn't counted, since the whole cell rearranged. If it is counted, then by r²SCAN's own states, at +3, +2, +1, 0 and −1, (+3/0) lies 2.03 eV above the valence-band top, the metastable (+3/+2) lies 2.37 eV above the valence-band top and the uncounted state at a charge of +2 misses being stable by 0.34 eV.", "No charge more positive than +3 was calculated, though it may reach one, so a level may be missing, and the formation energy too high. Each charge's spin was chosen at a k-point that splits degenerate levels, and in PBEsol unless another came close there, so a higher one may be the true one. Only the nearest neighbours are listed, so longer bonds may be left out."]}, "run_times": {"this_property": ["Our DFT code, r²SCAN single point (27 atoms, 24 k-points): 29 s on 4 vCPUs (AMD EPYC).", "Our DFT code, HSE06 single point with band energies (27 atoms, 15 k-points, bands at 2 k-points): 1.8 min on 16 vCPUs (AMD EPYC).", "Our DFT code, r²SCAN single point with band energies (27 atoms, 50 k-points, bands at 4 k-points): 13 s on 16 vCPUs (AMD EPYC).", "Our DFT code, r²SCAN DFPT Γ-point phonons, permittivity and Born charges with their ground state (27 atoms, 24 k-points, further k-points of its own for the field's response): 2.1 min on 16 vCPUs (AMD EPYC).", "pydefect, finite-size charge corrections, 22 runs: 2 to 5 s each on 4 vCPUs, summing to 57 s.", "Its runs, timed or not, include those on the perfect crystal, and any on an element, but not those behind its hull of competing phases."]}}